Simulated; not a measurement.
{"formula": "Sc2RhPtAl4", "space_group": "Amm2", "property": "relaxed structure and formation energy", "method": {"name": "r²SCAN", "program": "dft", "known_error": "On alloys and other crystals with few anions or none in our tests, it missed measured formation enthalpies by 0.05 eV per atom and volumes by 1.5% on average. Its competing phases and elements may have used any of our builds. Put on one zero, their energies agreed within 0.13 meV per atom in nine of ten, but about one magnetic run in fifty ended in another state."}, "notes": ["A learned potential took the relaxation's first steps, and DFT finished it. No distortion of lower symmetry was looked for, except any that an order of spins or orbitals brings, so the crystal may be unstable against one.", "The values with spin–orbit coupling rest on a further run, with no atom moved. All the others leave it out.", "The hull is built from a list of measured and predicted phases of these elements, in the same method. Most of those were relaxed by a learned potential and then loosely by DFT, which in a few left the potential's cell as it was.", "In our tests the cohesive energies of 22 transition metals missed by 0.4 eV per atom on average, and a compound carries its elements' errors in proportion.", "The states at the Fermi level are averaged over about 0.1 eV.", "A label such as Sc1 counts that element's sites, in the structure's order.", "The formation energy is relative to hcp Sc (ferromagnetic in r²SCAN, unlike the real metal; the moments lower that metal by about 40 meV per Sc atom), fcc Rh, fcc Pt and fcc Al.", "Our list of phases has no other structure of this formula, so none was compared."], "structure": {"cell": {"a": 6.887, "b": 4.143, "c": 9.637}, "sites": [["Sc", "2a", 0, 0, 0], ["Sc", "2b", 0.5, 0, 0.141], ["Rh", "2a", 0, 0, 0.2775], ["Pt", "2b", 0.5, 0, 0.8585], ["Al", "4c", 0.1962, 0, 0.7119], ["Al", "4c", 0.2992, 0, 0.4251]], "relaxed_in": "r²SCAN", "before_relaxation": {"source": "a calculated one from the Open Quantum Materials Database", "space_group": "Amm2", "cell": {"a": 6.851, "b": 4.18, "c": 9.687}, "sites": [["Sc", "2a", 0, 0, 0], ["Sc", "2b", 0.5, 0, 0.1433], ["Rh", "2a", 0, 0, 0.2774], ["Pt", "2b", 0.5, 0, 0.8604], ["Al", "4c", 0.1967, 0, 0.7103], ["Al", "4c", 0.2989, 0, 0.4286]]}}, "values": {"formation_energy_eV_per_atom": -0.953, "energy_above_hull_meV_per_atom": 38, "cohesive_energy_eV_per_atom": 5.15, "band_gap_eV": 0.0, "states_at_fermi_level_per_eV_per_atom": 0.54, "unenhanced_sommerfeld_coefficient_mJ_per_K2_per_mol_of_atoms": 1.26, "density_g_per_cm3": 5.99, "volume_Å3_per_atom": 17.18, "magnetic_order": "none", "formation_energy_with_spin_orbit_eV_per_atom": -0.951, "band_gap_with_spin_orbit_eV": 0.0, "states_at_fermi_level_with_spin_orbit_per_eV_per_atom": 0.52, "dimensions_of_bonding": 3, "is_polar": true, "nearest_neighbours_Å": {"Rh–Al": 2.5, "Pt–Al": 2.52, "Sc–Rh": 2.67, "Sc–Pt": 2.72}, "neighbours": {"Sc1": "3 Rh (1 at 2.67 and 2 at 2.98 Å) and 10 Al (4 at 3.01, 2 at 3.09 and 4 at 3.21 Å)", "Sc2": "3 Pt (1 at 2.72 and 2 at 2.95 Å) and 10 Al (4 at 3.02, 2 at 3.07 and 4 at 3.25 Å)", "Rh": "6 Al (2 at 2.50 and 4 at 2.55 Å) and 3 Sc (1 at 2.67 and 2 at 2.98 Å)", "Pt": "6 Al (2 at 2.52 and 4 at 2.57 Å) and 3 Sc (1 at 2.72 and 2 at 2.95 Å)", "Al1": "1 Pt at 2.52 Å, 2 Rh at 2.55 Å, 4 Al (1 at 2.70, 1 at 2.85 and 2 at 3.00 Å) and 5 Sc (2 at 3.02, 1 at 3.09 and 2 at 3.21 Å)", "Al2": "1 Rh at 2.50 Å, 2 Pt at 2.57 Å, 4 Al (1 at 2.77, 1 at 2.85 and 2 at 3.00 Å) and 5 Sc (2 at 3.01, 1 at 3.07 and 2 at 3.25 Å)"}, "shortest_distances_of_other_pairs_Å": {"Sc–Sc": 3.7}, "lowest_mixture_of_other_formulas": [{"formula": "Sc2Rh3Al9", "space_group": "C2/c", "share_of_atoms": 0.438, "formation_energy_eV_per_atom": -0.859, "structure_is_from": "Alexandria"}, {"formula": "ScPtAl", "space_group": "Pnma", "share_of_atoms": 0.375, "formation_energy_eV_per_atom": -1.232, "structure_is_by_analogy": true}, {"formula": "Sc2RhAl3", "space_group": "P6_3/mmc", "share_of_atoms": 0.188, "formation_energy_eV_per_atom": -0.818, "structure_is_from": "OQMD"}], "energy_above_that_mixture_meV_per_atom": 38}, "notes_on_the_results": {"notes": ["No lower state came from starting with parallel or opposed spins."]}, "run_times": {"relaxation_and_ground_state": ["The learned potential PET-MAD, first guess at the structure, which DFT may not use (8 atoms): 14 s on 4 vCPUs (Intel Xeon).", "r²SCAN single point, 9 runs (8 atoms): from 12 s (72 k-points, spin-polarised) to 21 s (240 k-points, spin-polarised, light settings) on 4 vCPUs, summing to 2.5 min.", "r²SCAN single point, 4 runs (16 atoms, spin-polarised, light settings): from 8 s to 20 s (both of those: 120 k-points) on 16 vCPUs (AMD EPYC), summing to 61 s.", "r²SCAN relaxation (8 atoms, 288 k-points, 6 steps): 10 s on 16 vCPUs (AMD EPYC).", "r²SCAN single point with band energies (8 atoms, 320 k-points, bands at 286 k-points): 11 s on 16 vCPUs (AMD EPYC).", "r²SCAN single point with density of states (8 atoms, 144 k-points, 1,152-point k-mesh for the density of states): 17 s on 4 vCPUs (AMD EPYC).", "r²SCAN+SOC single point with density of states (8 atoms, 144 k-points, 1,152-point k-mesh for the density of states): 27 s on 16 vCPUs (AMD EPYC).", "Together these used 41 vCPU-minutes."]}}